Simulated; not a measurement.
{"formula": "GaAl3Sb4", "space_group": "P-43m", "property": "surface energy and band edges", "of": {"face": "(1 0 0)", "termination": "half a plane of GaAl, with 2 Sb at 1.53 Å beneath it as cut"}, "method": {"name": "r²SCAN+rVV10 on a slab, with HSE06 for the band edges that are marked so", "program": "dft", "known_error": "In our tests on ten faces, ionisation energies were on average 0.4 eV off in HSE06 and 0.8 in r²SCAN, and up to 1.1 and 1.7 too low (MgO), and seven faces' affinities 0.3 and 0.4 eV off on average, and up to 0.9 and 1.2; the surface energy is untested."}, "notes": ["The cut leaves half of one plane on each side, and a face that ends in a whole plane can have very different values.", "The cut breaks 5.3 Al–Sb (2.66 Å) and 5.3 Ga–Sb (2.65 Å) bonds per nm², for the two new faces together.", "The slab is bare and stoichiometric. A learned potential (PET-OMat) chose its cut and starting positions, from which r²SCAN+rVV10 relaxed it, with its middle held. A reconstruction may have been missed.", "The remaining notes are on the crystal's structure and ground state.", "Without spin–orbit coupling, a narrow gap in r²SCAN+rVV10 of a compound of Sb, Te, Hg or Tl can be too wide as well as too narrow.", "With spin–orbit coupling a gap in r²SCAN+rVV10 is usually too narrow, so it needn't be nearer the real one than the gap without."], "caution": "Some of these results are doubtful; see the notes after them.", "values": {"surface_energy_J_per_m2": 1.01, "ionisation_energy_eV": 4.83, "electron_affinity_eV": 4.07, "ionisation_energy_hse06_eV": 4.93, "electron_affinity_hse06_eV": 3.81, "gap_at_face_eV": 0.77, "tensile_surface_stress_averaged_over_directions_N_per_m": 1.1, "outer_atoms_move_out_from_slab_middle_A": {"Ga": -0.22, "Al": -1.87}}, "structure": {"cell": {"a": 6.146}, "sites": [["Ga", "1a", 0, 0, 0], ["Al", "3c", 0, 0.5, 0.5], ["Sb", "4e", 0.2494, 0.2494, 0.2494]], "relaxed_in": "r²SCAN+rVV10", "starting_structure": "an ordered model of a disordered alloy, made by putting other elements into a structure from the Materials Project or the Crystallography Open Database and relaxing it with the learned potential PET-OMat", "slab": {"atoms": 64, "thickness_A": 24.6, "surface_cell": {"a": 6.15, "b": 12.29, "gamma": 90.0}}}, "ground_state": {"method": "r²SCAN+rVV10", "program": "dft", "energy_above_hull_meV_per_atom": 2, "magnetic_order": "none"}, "notes_on_the_results": {"notes": ["Relaxing forms new Sb–Sb bonds of 2.95 Å.", "It moves Ga atoms by up to 1.9 Å, so the values are of a face that has rearranged, and may no longer end as it was cut.", "The values leave out spin–orbit coupling, which takes the crystal's gap from 0.77 to 0.56 eV, and can move both band edges.", "Another cut of this face gives 1.0 J/m².", "Another cut of this face, which the learned potential puts about as low or lower, wasn't calculated to the end or failed a check."]}, "run_times": {"this_property": ["The learned potential PET-OMat, first guess at the structure, which DFT may not use (8 atoms): 8 s on 4 vCPUs (AMD EPYC).", "The learned potential PET-OMat, screening and relaxations of candidate slabs, 3 runs (at most 128 atoms): from 64 s (1 face) to 2.5 min (9 faces) on 16 vCPUs (Intel Xeon), summing to 4.9 min.", "r²SCAN+rVV10 single point, 18 runs: from 15 s (24 atoms, 20 k-points, cell with vacuum) to 2.1 min (48 atoms, 36 k-points, cell with vacuum) on 16 vCPUs (AMD EPYC), summing to 15 min.", "r²SCAN+rVV10 single point, 6 runs: from 12 s (8 atoms, 160 k-points) to 47 s (8 atoms, 864 k-points) on 4 vCPUs (AMD EPYC), summing to 2.4 min.", "r²SCAN+rVV10 relaxation in a fixed cell, 8 runs (cell with vacuum): from 19 s (24 atoms, 12 k-points, 4 steps) to 3.0 min (64 atoms, 4 k-points, 18 steps) on 16 vCPUs (AMD EPYC), summing to 11 min.", "r²SCAN+rVV10 single point with band energies, 4 runs (cell with vacuum): from 60 s (40 atoms, 20 k-points, bands at 16 k-points) to 3.7 min (96 atoms, 9 k-points, bands at 12 k-points) on 16 vCPUs (AMD EPYC), summing to 9.1 min.", "r²SCAN+rVV10 single point with band energies, 2 runs (8 atoms, bands at 1 k-point): 6 s (54 k-points) and 7 s (5×5×5 k-mesh) on 4 vCPUs (AMD EPYC).", "HSE06 single point (8 atoms, 54 k-points): 10 s on 16 vCPUs (AMD EPYC).", "HSE06 single point, 3 runs (6 k-points, cell with vacuum): from 5.0 min (24 atoms) to 46 min (48 atoms) on 16 vCPUs (AMD EPYC), summing to 90 min.", "HSE06 single point (64 atoms, 4 k-points, cell with vacuum): 91 min on 32 vCPUs (Intel Xeon).", "Together these used 83 vCPU-hours.", "These runs were for 6 cuts of its faces together."]}}